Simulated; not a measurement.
{"formula": "C12H28Cl2CuN4O10", "space_group": "P-1", "property": "orbital make-up of the electronic states", "method": {"name": "r²SCAN+rVV10, with Löwdin's projections of the states", "program": "our DFT code", "known_error": "In our tests on 61 crystals, our DFT code and VASP agreed within 0.05 eV on a centre and 1 point on a share nine times in ten, but another choice of orbitals often changes a share by 10 to 60% of itself, and typically moves a centre by 0.1 eV, or by 0.3 for an early metal's d and 0.7 for a metal's p."}, "notes": ["Our DFT code projects the states on free atoms' orbitals, made orthogonal by Löwdin's method, and our own script averages over energy, so counts and shares are approximate.", "A shell's centre is the mean energy of the middle 80% of its filled states, over all its element's atoms, and its marks are the means around their 10% and 90% points. Its count includes its share of the bonds, so a formally empty shell has one too.", "What a shell has below the lowest energy that is counted, as in the 2s bands of N, O and F, is left out, so its count can be short.", "Energies are from the valence-band top, and states are counted down to −12 eV. A shell may have gaps between its marks, so its centre is a mean and needn't be a level. Weight in a distant band can pull a mark far out, and the centre too.", "The shares of the highest filled and the lowest empty state are means over any states that are degenerate with them. Those within 0.3 eV can differ, since a flatter band nearby can outweigh that state.", "The rest of the states lies in shells that aren't named, such as most elements' outer s, or in no orbital, as between the atoms. Most metals' empty p shells aren't projected on, so their neighbours' counts and shares take in part of that weight.", "The remaining notes are on the crystal's structure and ground state.", "Without a U, the gap in r²SCAN+rVV10 of a compound with moments on an open d shell can be several times too narrow.", "r²SCAN+rVV10 can choose the wrong magnetic order, or give one to a crystal that really has none."], "caution": "The crystal's structure or ground state is in some doubt; see the notes after the results.", "values": {"filled_shells": {"N 2p": {"electrons_per_atom": 4.1, "centre_eV": -6.14, "lower_mark_eV": -9.1, "upper_mark_eV": -2.5}, "H 1s": {"electrons_per_atom": 0.6, "centre_eV": -5.9, "lower_mark_eV": -9.9, "upper_mark_eV": -2.6}, "Cu 3d": {"electrons_per_atom": 9.4, "centre_eV": -2.59, "lower_mark_eV": -4.7, "upper_mark_eV": -1.6}, "C 2p": {"electrons_per_atom": 2.8, "centre_eV": -5.33, "lower_mark_eV": -9.3, "upper_mark_eV": -2.6}, "O 2p": {"electrons_per_atom": 4.7, "centre_eV": -4.42, "lower_mark_eV": -9.0, "upper_mark_eV": -2.0}, "Cl 3p": {"electrons_per_atom": 1.4, "centre_eV": -9.05, "lower_mark_eV": -9.4, "upper_mark_eV": -7.3}}, "shares_within_0.3_eV_of_the_valence_band_top_percent": {"N 2p": 48, "Cu 3d": 29, "H 1s": 7, "C 2p": 6, "O 2p": 1, "the rest": 9}, "shares_within_0.3_eV_of_the_conduction_band_bottom_percent": {"Cu 3d": 51, "N 2p": 33, "H 1s": 3, "C 2p": 2, "the rest": 9}, "shares_of_the_highest_filled_state_percent": {"N 2p": 48, "Cu 3d": 29, "H 1s": 7, "C 2p": 6, "O 2p": 2, "the rest": 9}, "shares_of_the_lowest_empty_state_percent": {"Cu 3d": 52, "N 2p": 33, "H 1s": 3, "C 2p": 2, "the rest": 9}, "other_spins_edge_below_the_valence_band_top_eV": 0.91, "other_spins_edge_above_the_conduction_band_bottom_eV": 2.83, "top_and_bottom_have_opposite_spins": true}, "structure": {"cell": {"a": 6.894, "b": 8, "c": 9.438, "alpha": 105.42, "beta": 107.68, "gamma": 99.82}, "sites": [["N", "2i", 0.0562, 0.957, 0.2095], ["N", "2i", 0.2436, 0.2257, 0.1012], ["H", "2i", 0.018, 0.3026, 0.4924], ["H", "2i", 0.0613, 0.4898, 0.1765], ["H", "2i", 0.0783, 0.126, 0.7964], ["H", "2i", 0.1659, 0.885, 0.2188], ["H", "2i", 0.1539, 0.535, 0.3827], ["H", "2i", 0.1641, 0.8103, 0.867], ["H", "2i", 0.1763, 0.0532, 0.4577], ["H", "2i", 0.1827, 0.8966, 0.6378], ["H", "2i", 0.2349, 0.3039, 0.0312], ["H", "2i", 0.2773, 0.5508, 0.7921], ["H", "2i", 0.3764, 0.1833, 0.1043], ["H", "2i", 0.3924, 0.3411, 0.4984], ["H", "2i", 0.4249, 0.4556, 0.2954], ["H", "2i", 0.4532, 0.1783, 0.3658], ["Cu", "1a", 0, 0, 0], ["C", "2i", 0.0406, 0.7998, 0.6253], ["C", "2i", 0.096, 0.7077, 0.7475], ["C", "2i", 0.1001, 0.4277, 0.268], ["C", "2i", 0.1334, 0.1094, 0.3623], ["C", "2i", 0.2836, 0.3464, 0.2632], ["C", "2i", 0.33, 0.2443, 0.3786], ["O", "2i", 0.254, 0.6224, 0.7234], ["O", "2i", 0.3238, 0.5966, 0.0481], ["O", "2i", 0.3159, 0.286, 0.7799], ["O", "2i", 0.4181, 0.8078, 0.3039], ["O", "2i", 0.503, 0.9011, 0.1068], ["Cl", "2i", 0.4813, 0.755, 0.1693]], "relaxed_in": "r²SCAN+rVV10", "starting_structure": "a measured one from the Crystallography Open Database"}, "ground_state": {"method": "r²SCAN+rVV10", "program": "our DFT code", "energy_above_hull_meV_per_atom": 443, "magnetic_order": "ferromagnetic", "kind_of_order_is_decided_in_this_method": false}, "notes_on_the_results": {"notes": ["The remaining notes are on the crystal's structure and ground state.", "The magnetic order is undecided, since the lowest states are too close to rank with confidence."]}, "run_times": {"this_property": ["Our DFT code, r²SCAN+rVV10 single point with density of states (57 atoms, 48 k-points, 504-point k-mesh for the density of states, spin-polarised): 14 min on 16 vCPUs (AMD EPYC)."]}}